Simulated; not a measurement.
{"formula": "YCoB5O10", "space_group": "P2_1/c", "property": "a calculation that gave no result", "of": {"calculation": "the dielectric response"}, "method": {"name": "the dielectric response, for the crystal as relaxed in r²SCAN+U (U = 2.3 eV on Co)", "program": "dft"}, "notes": ["Perturbation theory here doesn't take r²SCAN+U with spin. So this calculation moves atoms for the vibrations and the Born charges, and takes the electronic permittivity from HSE06, or failing that from PBEsol. It also repeats the whole in PBEsol, for comparison.", "The remaining notes are on the crystal's structure and ground state.", "In our tests on oxides, the gap in r²SCAN with a U missed measured ones by 0.5 eV on average, and was about as often too wide as too narrow.", "r²SCAN+U can choose the wrong magnetic order, or give one to a crystal that really has none."], "caution": "The crystal's structure or ground state is in some doubt; see the notes after the results.", "structure": {"cell": {"a": 8.539, "b": 7.595, "c": 12.262, "beta": 130.3}, "sites": [["Y", "4e", 0.0564, 0.1846, 0.2405], ["Co", "4e", 0.4697, 0.5958, 0.8701], ["B", "4e", 0.085, 0.6745, 0.6035], ["B", "4e", 0.1511, 0.6006, 0.9919], ["B", "4e", 0.278, 0.0322, 0.0558], ["B", "4e", 0.3392, 0.5742, 0.2547], ["B", "4e", 0.4769, 0.1878, 0.9107], ["O", "4e", 0.0247, 0.7301, 0.9784], ["O", "4e", 0.0964, 0.1098, 0.9195], ["O", "4e", 0.1135, 0.5531, 0.8715], ["O", "4e", 0.1929, 0.7069, 0.2287], ["O", "4e", 0.2302, 0.5277, 0.6474], ["O", "4e", 0.3126, 0.0911, 0.8013], ["O", "4e", 0.3076, 0.5328, 0.1231], ["O", "4e", 0.3281, 0.6255, 0.5097], ["O", "4e", 0.4216, 0.1519, 0.4279], ["O", "4e", 0.4554, 0.1483, 0.1387]], "relaxed_in": "r²SCAN+U (U = 2.3 eV on Co)", "starting_structure": "a measured one from the Crystallography Open Database"}, "ground_state": {"method": "r²SCAN+U", "program": "dft", "energy_above_hull_meV_per_atom": 0, "magnetic_order": "ferromagnetic", "kind_of_order_is_decided_in_this_method": false}, "notes_on_the_results": {"notes": ["It was stopped before it finished.", "The remaining notes are on the crystal's structure and ground state.", "The magnetic order is undecided, since the lowest states are too close to rank with confidence."]}, "run_times": {"this_calculation": ["r²SCAN+U finite-difference Γ-point phonons with their ground state, unfinished (68 atoms, 3×3×3 k-mesh, spin-polarised): 5.2 h on 16 vCPUs (AMD EPYC)."]}}